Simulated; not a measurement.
{"formula": "Cu6GaO8", "space_group": "Fm-3m", "property": "electric field gradients and quadrupole couplings", "method": {"name": "r²SCAN", "program": "dft", "known_error": "In our tests on 74 crystals, none a known magnet or with a U, 83 quadrupole couplings lay typically 10% from the measured ones, but small ones can be far off, and in four salts with nearly degenerate d orbitals Fe's Mössbauer splittings were mostly 1.6 to 3 times too large."}, "notes": ["The gradients are for atoms at rest. Vzz is the tensor's principal value of largest size. A coupling is the size of eQVzz/h, for the isotope's tabulated quadrupole moment Q (Stone, IAEA, INDC(NDS)-0833, 2021).", "The remaining notes are on the crystal's structure and ground state.", "Without a U, r²SCAN can turn an insulating oxide or halide with moments into a metal.", "r²SCAN can give a metal moments that are too large, or that the real one lacks, and can choose the wrong order."], "caution": "Some of these results are doubtful; see the notes after them.", "structure": {"cell": {"a": 9.011}, "sites": [["Cu", "24d", 0, 0.25, 0.25], ["Ga", "4a", 0, 0, 0], ["O", "32f", 0.1386, 0.1386, 0.1386]], "relaxed_in": "r²SCAN", "starting_structure": "a calculated one, made by putting other elements into a structure from the Materials Project or the Crystallography Open Database and relaxing it with the learned potential PET-OMat"}, "values": {"sites": {"Cu": {"Vzz_1e21_V_per_m2": 1.58, "asymmetry": 0.29, "isotope": "63Cu", "quadrupole_coupling_size_MHz": 8.42, "highest_NQR_line_MHz": 4.27}, "Ga": {"Vzz_1e21_V_per_m2": 4.59, "asymmetry": 0.74, "isotope": "69Ga", "quadrupole_coupling_size_MHz": 19.0, "highest_NQR_line_MHz": 10.3}, "O": {"Vzz_1e21_V_per_m2": -8.78, "asymmetry": 0.44, "isotope": "17O", "quadrupole_coupling_size_MHz": 5.43, "highest_NQR_line_MHz": 1.57}}}, "ground_state": {"method": "r²SCAN", "program": "dft", "energy_above_hull_meV_per_atom": 68, "magnetic_order": "ferrimagnetic", "kind_of_order_is_decided_in_this_method": false}, "notes_on_the_results": {"notes": ["By Löwdin's projections, Cu's d orbitals hold 9.30 electrons, and dxy + dx²−y² − (dxz + dyz)/2 − dz² is −0.23, with z along the axis of Vzz. These counts move charge from anions to cations, so they compare only between sites with like neighbours, and to about 0.03 electron. A positive imbalance makes Vzz more positive, but uneven p orbitals, which aren't counted, often outweigh it.", "At Ga and O, a coarser mesh of k-points may change the gradient by up to a quarter, or by 0.04 × 10²¹ V/m² where it is small.", "The gradients are those of the magnetic state, whose order, uneven filling of the orbitals or slight distortion can give a site a gradient or an asymmetry that the structure's symmetry forbids. Where it makes a site's atoms differ, the largest is given. Vzz runs from −1.57 to +1.58 at Cu and from −8.78 to −3.44 at O. An NQR line leaves out the hyperfine field of that order, which would split it.", "The remaining notes are on the crystal's structure and ground state.", "The magnetic order is undecided, since most of the net moment is that of Cu spins, alone or in chains or layers, on which the other spins' couplings largely cancel, and no order was obtained that differs only in that these alternate.", "In its magnetic order, a distortion strains the crystal by up to 2.1% and shifts atoms by up to 0.08 Å, which is averaged out in the structure that is given."]}, "run_times": {"this_property": ["r²SCAN single point with electric field gradients, 2 runs (15 atoms, spin-polarised): 78 s (8×8×8 k-mesh) and 2.4 min (10×10×10 k-mesh) on 16 vCPUs (AMD EPYC).", "r²SCAN single point (15 atoms, 8×8×8 k-mesh, spin-polarised): 1.7 min on 16 vCPUs (AMD EPYC).", "Together these used 85 vCPU-minutes."]}}